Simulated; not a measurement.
{"formula": "HoTaO4", "space_group": "C2/c", "property": "point defect", "of": {"defect": "Ti on Ta's site"}, "method": {"name": "r²SCAN supercell at one k-point, searched from several starting structures in PBEsol, relaxed in VASP, given its energies by single points in our DFT code, corrected for its size, and set against HSE06's band edges", "program": "VASP 6.6.1 for the supercells' structures, with our DFT code for their energies, our DFT code for the band edges and the permittivity, and pydefect 0.10.1 for the correction", "known_error": "Twenty-four acceptors' levels were 0.26 eV from measured ones on average, and mostly too deep, and localised holes were up to 0.8 eV too deep; formation energies were 0.5 eV off for Schottky and Frenkel pairs, nearly all in halides, and a like calculation of neutral oxygen vacancies was 0.8 eV off. All those tests but the oxygen vacancies' had VASP's energies for the supercells, and not our DFT code's. The cells weren't relaxed again in our DFT code, which would usually change the energies only slightly. A capture's relaxation and emission peak are more sensitive to that."}, "notes": ["Charges from +3 to −2 were calculated, in a supercell of 60 atoms whose images lie 9.8 Å apart. There, at one mean-value k-point, away from Γ, VASP relaxed 17 defect structures with PBEsol, and then, with r²SCAN, the best at each charge that the defect held. A relaxation stops, often at its first step in the second functional, once it is predicted to gain under 4 meV more in the first or 8 meV in the second, and that gain is counted. One that runs out of steps may have up to 50 meV left. The size correction (after Kumagai and Oba) uses a static permittivity of 13 to 29 by axis.", "Where Ti has a partly filled d or f shell, its levels are less sure, since r²SCAN misplaces such a shell.", "The remaining notes are on the crystal's structure and ground state.", "Ho is calculated as trivalent, with its 4f electrons held in the core, so their moment and levels are left out. Its PAW file is pslibrary's, regenerated with an added f projector that was set by agreement with VASP.", "The gap in r²SCAN is usually too narrow, but the 4f levels that are left out, above all Pr's and Tb's, can really lie inside a wide gap, and make the real one narrower still.", "The ground state's values with spin–orbit coupling are our DFT code's without it, plus the changes that VASP finds in r²SCAN, since our DFT code can't add it with our PAW files that hold 4f electrons in the core."], "caution": "Some of these results are doubtful; see the notes after them.", "structure": {"cell": {"a": 6.963, "b": 10.901, "c": 5.048, "beta": 130.83}, "sites": [["Ho", "4e", 0, 0.1312, 0.25], ["Ta", "4e", 0, 0.6026, 0.25], ["O", "8f", 0.1587, 0.2894, 0.6604], ["O", "8f", 0.2442, 0.4687, 0.2133]], "relaxed_in": "r²SCAN", "starting_structure": "a calculated one from the Materials Project"}, "values": {"host_band_gap_eV": 5.72, "stable_charges": [1, 0, -1, -2], "transition_levels": [{"charges": "+1/0", "above_valence_band_eV": null, "below_conduction_band_eV": null}, {"charges": "0/-1", "above_valence_band_eV": 1.11, "below_conduction_band_eV": 4.61, "kind": "hole localised at the defect"}, {"charges": "-1/-2", "above_valence_band_eV": 5.23, "below_conduction_band_eV": 0.49}], "formation_energy_with_fermi_level_at_valence_band_top_eV": {"+1": null, "0": 1.52, "-1": 2.63, "-2": 7.86}, "formation_energy_with_fermi_level_in_mid_gap_eV": -0.23, "growth_for_these_energies": {"favours_the_defect": "most", "chemical_potentials_from_elements_at_0_K_eV": {"Ti": -7.83, "Ta": -8.53}, "in_equilibrium_with": ["O₂ gas at 1000 K and 1 bar", "solid Ho₂Ti₂O₇ from the Materials Project"]}, "unpaired_electrons": {"+1": null, "0": 1, "-1": 0, "-2": 1}, "capture_of_a_carrier": {"charge_before": 0, "captures": "electron", "zero_phonon_line_eV": 4.61, "relaxation_energy_eV": 1.23, "mean_phonon_energy_meV": 53, "huang_rhys_factor": 23.3, "classical_barrier_to_nonradiative_capture_eV": 2.31, "emission_peak_if_radiative_eV": 3.38, "emission_width_at_300_K_eV": 0.69}}, "ground_state": {"method": "r²SCAN", "program": "our DFT code", "energy_above_hull_meV_per_atom": 0, "magnetic_order_without_4f_moments": "none"}, "notes_on_the_results": {"notes": ["Aligned by the mean electrostatic potential, HSE06's valence-band top lies 0.71 eV below r²SCAN's, and its conduction-band bottom 0.37 eV above r²SCAN's, whose gap is 4.64 eV with the supercell's settings. These values leave out spin–orbit coupling, which narrows the ground state's gap by 0.04 eV. The 4f electrons of Ho are held in the core, so any band edge, level or trapping that they would bring is left out. Unless it is said below, a deep level stays put while those edges move, so its depth changes by that edge's shift.", "The formation energies and levels are from single points in our DFT code with r²SCAN, at the same k-point, on the structures that VASP relaxed: the perfect cell's and the defect's at charges of +1, 0, −1 and −2, and also as the trapped hole distorts it. The elements' energies are our DFT code's too, as the chemical potentials are. The structures, the spins, the orbitals that decide which states count and the relaxation that follows a capture are VASP's. So are r²SCAN's own gap and band edges above, and the energy by which the perfect crystal traps a carrier, which therefore compares only roughly with the energies here. Our DFT code holds the 4f electrons of Ho in the core too, with an f projector that was set by agreement with VASP.", "The level (+1/0) isn't settled, since if the localised hole comes out too deep, it comes out too near the valence band. At the level (0/−1) the hole is localised on a single O (one with 2 Ho and 1 Ti neighbours). Its energy is taken from the orbital that it empties, in the distorted cell with that orbital filled, since r²SCAN would spread it out, and moves with the valence-band top from r²SCAN to HSE06.", "At a charge of −1, it has 4 O at 1.81 to 1.94 Å, where Ta had 4 O at 1.86 to 1.94 Å. At a charge of −2, with one unpaired electron and 89% of the atoms' spin on one Ti, it has 4 O at 1.91 to 2.03 Å, where Ta had 4 O at 1.86 to 1.94 Å. At a charge of +1, it has 6 O at 1.88 to 2.04 Å, where Ta had 4 O at 1.86 to 1.94 Å, and lies 0.4 Å off the site, and 2 O atoms have moved 0.7 Å off their sites, and two O have formed a bond of 1.50 Å. At a charge of 0 the defect has the localised hole. 70% of its orbital is on one O, with 7% on another O nearby. The first O's bond to Ti, of 1.81 Å, lengthens by 0.19 Å, and its 2 bonds to Ho, of 2.25 to 2.34 Å, lengthen by 0.08 Å.", "At a charge of 0 the defect can capture an electron from the conduction-band bottom, which frees 4.61 eV. The atoms then move, by 2.6 amu^½ Å in mass-weighted distance, and give 1.23 eV to phonons, so the emission peaks at 3.38 eV. Of that relaxation, 0.38 eV is the correction for the cell's size, mostly for the ions' polarisation beyond it. The motion and its forces are only those within the cell. By the forces that set off that motion, the phonons' mean energy is 53 meV, and so the Huang–Rhys factor is 23. That makes the band 0.60 eV wide at half its height in the cold, and 0.69 eV at 300 K. The two states' parabolas cross 2.3 eV up, which is the classical barrier to capture without light. Any error in HSE06's gap passes into these energies. Stiff modes rule the phonons' mean energy, so the Huang–Rhys factor is a lower bound. This isn't the light of a transition within Ti's own d or f shells, which wasn't calculated. The electron is taken from its band's edge, though by this method it first traps itself in this crystal, by 0.63 eV, which would lower the zero-phonon line by as much. In our tests in GaN, this method's emission peaks were 0.15 to 0.9 eV too low.", "By this method a hole also traps itself in the perfect crystal, by 0.45 eV, so no more than the rest of its depth binds it to the defect.", "O₂ is taken as no richer than at 1000 K and 1 bar, and all else is at 0 K. With the Fermi level less than 3.08 eV below the conduction-band bottom its energy is below zero, so it would form until it had pushed the Fermi level back.", "By this method, the last electron at a charge of −2 is bound hardly more deeply, if at all, than one that traps itself in the perfect crystal, which gains 0.63 eV with its self-interaction avoided. So it may belong or pass to the host, and that charge may not be stable. The charge 0 is stable by only 0.25 eV, which is within this method's error, so it may not be stable at all. This Ti has no valence electron left to give once the defect's charge is −1, so at +1 the further holes are on the host's atoms. Only the nearest neighbours are listed, so longer bonds may be left out. In such a compound of Ta, HSE06's gap may be too wide as well as too narrow, and the levels' depths err with it. The edges' error also passes into the formation energies of charged states, and of those with a shallow or localised carrier.", "Another form of this crystal is 3 meV per atom lower, so this one may be unstable to a distortion that this supercell can't hold.", "With two or more holes, this defect may have a lower structure than the search found, since two O atoms can then bond, and not every pair was tried. So the values that this is likeliest to change aren't given, and the others are for the structures that were found."]}, "run_times": {"this_property": ["Our DFT code, r²SCAN single point (12 atoms, 75 k-points): 6 s on 4 vCPUs (AMD EPYC 9R45).", "Our DFT code, r²SCAN single point, 6 runs (60 atoms, 1 k-point): from 3 s to 16 s (spin-polarised, charged cell) on 16 vCPUs (Intel Xeon), summing to 64 s.", "Our DFT code, HSE06 single point with band energies (12 atoms, 45 k-points, bands at 4 k-points): 52 s on 16 vCPUs (Intel Xeon).", "Our DFT code, r²SCAN single point with band energies (12 atoms, 147 k-points, bands at 4 k-points): 11 s on 4 vCPUs (Intel Xeon 6975P-C).", "Our DFT code, r²SCAN DFPT Γ-point phonons, permittivity and Born charges with their ground state (12 atoms, 75 k-points, 144-point k-mesh for the field's response in a reduced basis, 672-point k-mesh for the sum of the electric susceptibility): 11 min on 4 vCPUs (Intel Xeon 6975P-C).", "pydefect, finite-size charge corrections, 26 runs: 2 to 4 s each on 4 vCPUs (AMD EPYC), summing to 74 s.", "Our DFT code, r²SCAN single point with band energies (12 atoms, 147 k-points, bands at 15 k-points): 7 s on 16 vCPUs (Intel Xeon).", "Its runs, timed or not, include those on the perfect crystal, and any on an element, but not those behind its hull of competing phases."]}}